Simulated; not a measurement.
{"formula": "ZnSiSb2", "space_group": "I-42d", "property": "point defect", "of": {"defect": "Sb on Zn's site"}, "method": {"name": "DD-RSH-CAM supercell at one k-point, with the atoms held where r²SCAN+rVV10 left them after a search in PBEsol, and corrected for its size", "program": "Our DFT code for the hybrid's energies, with VASP 6.6.1 for the search and the defect's orbitals, our DFT code for the band gap and the permittivities, and pydefect 0.10.1 for the correction", "known_error": "This sort of defect wasn't checked systematically, but donors' levels deeper than 0.1 eV were 0.4 eV from measured ones on average, and anion vacancies' 0.2 eV. Those checks against measurement, and any on this hybrid's levels in the notes, took its energies from VASP, and weren't repeated with our DFT code's, which are used here."}, "notes": ["Charges from +3 to −3 were calculated, in a supercell of 48 atoms whose images lie 11.2 Å apart. There, at one mean-value k-point, away from Γ, VASP relaxed 24 defect structures with PBEsol, and then, with r²SCAN+rVV10, the best at each charge that the defect held. A relaxation stops, often at its first step in the second functional, once it is predicted to gain under 4 meV more in the first or 8 meV in the second, and that gain is counted. One that runs out of steps may have up to 50 meV left. The size correction (after Kumagai and Oba) uses a static permittivity of 14.8 to 15.1 by axis.", "Only the nearest neighbours are listed, so longer bonds may be left out.", "The remaining notes are on the crystal's structure and ground state.", "Without spin–orbit coupling, a narrow gap in r²SCAN+rVV10 of a compound of Sb, Te, Hg or Tl can be too wide as well as too narrow.", "With spin–orbit coupling a gap in r²SCAN+rVV10 is usually too narrow, so it needn't be nearer the real one than the gap without."], "caution": "Some of these results are doubtful; see the notes after them.", "structure": {"cell": {"a": 6.038, "c": 11.898}, "sites": [["Zn", "4a", 0, 0, 0], ["Si", "4b", 0, 0, 0.5], ["Sb", "8d", 0.2541, 0.25, 0.125]], "relaxed_in": "r²SCAN+rVV10", "starting_structure": "a calculated one from the Alexandria database"}, "values": {"host_band_gap_eV": 1.09, "stable_charges": [2, 1, -1], "further_charges_may_be_stable": true, "transition_levels": [{"charges": "+2/+1", "above_valence_band_eV": 0.15, "below_conduction_band_eV": 0.94}, {"charges": "+1/-1", "above_valence_band_eV": 0.63, "below_conduction_band_eV": 0.46}]}, "ground_state": {"method": "r²SCAN+rVV10", "program": "our DFT code", "energy_above_hull_meV_per_atom": 40, "magnetic_order": "none"}, "notes_on_the_results": {"notes": ["VASP then ran DD-RSH-CAM on seven of the defect's structures and on the perfect cell, with the atoms held. Those are the states that were stable in r²SCAN or might become so, and the hybrid hasn't tested any other charge. The valence-band top is the perfect cell's highest level, moved by r²SCAN's step from its k-point to the true top, and the gap of 1.1 eV is DD-RSH-CAM's by our DFT code. These values leave out spin–orbit coupling, which narrows the ground state's gap by 0.19 eV. DD-RSH-CAM's share of exact exchange falls from 100% at short range to 7% at long range, which is the inverse of the crystal's electronic permittivity, and is half way between at 0.4 Å. Our DFT code then ran each of VASP's DD-RSH-CAM supercells again, with its own PAW files, starting from VASP's spins, and sought no other spin. The hybrid's energies and forces, the potentials for its size corrections and the perfect cell's levels are all our DFT code's. VASP's runs give only the shapes and heights of the defect's orbitals, which decide whether a state counts, and the atoms' shares of the spin.", "As the Fermi level rises through the gap, the defect's charge goes from +2 to +1, then −1. (+2/+1) lies 0.15 eV above the valence-band top and 0.94 eV below the conduction-band bottom. (+1/−1) lies 0.63 eV above the valence-band top and 0.46 eV below the conduction-band bottom. It takes more than one electron at once, but there the charge 0 lies 0.07 eV higher, so near that a negative U isn't shown.", "Counting from the valence-band top, the study from r²SCAN+rVV10's energies, in HSE06's gap of 1.2 eV, has (+2/+1) at 0.15 eV; (+1/−1) at 0.67 eV; (−1/−3) at 1.17 eV. That puts (+2/+1) 1.02 eV, (+1/−1) 0.51 eV and (−1/−3) 0.01 eV below HSE06's conduction-band bottom.", "At a charge of +2, with one unpaired electron and 78% of the atoms' spin on five Sb, it has 4 Sb at 2.91 Å, where Zn had 4 Sb at 2.62 Å. At a charge of +1, it has 4 Sb at 2.90 to 2.98 Å, where Zn had 4 Sb at 2.62 Å, and lies 0.3 Å off the site. At a charge of −1, it has 1 Zn at 2.62 Å and 3 Sb at 2.87 to 3.17 Å, where Zn had 4 Sb at 2.62 Å (of which 1 Sb is now 3.28 Å away), and lies 0.9 Å off the site, and one Sb atom has moved 1.2 Å away from the defect's site, and two Sb have formed a bond of 3.20 Å.", "That near the valence-band top, and at so high a charge, (+2/+1) may not lie in the gap at all, given the error of the correction for the cell's size."]}, "run_times": {"this_property": ["Our DFT code, r²SCAN DFPT permittivity and Born charges with their ground state (8 atoms, 5×5×5 k-mesh, 9×9×9 k-mesh for the density and further k-points of its own for the field's response): 1.9 min on 16 vCPUs (AMD EPYC).", "Our DFT code, RPA@r²SCAN dielectric matrix at one q-point with its ground state (8 atoms, 4 k-points, 905 empty bands, 150 eV screening cutoff): 30 s on 16 vCPUs (Intel Xeon).", "Our DFT code, DD-RSH-CAM single point (8 atoms, 75 k-points): 59 s on 16 vCPUs (Intel Xeon).", "Our DFT code, DD-RSH-CAM's screened stand-in single point with band energies (8 atoms, 75 k-points, bands at 5 k-points): 1.8 min on 16 vCPUs (Intel Xeon).", "Our DFT code, r²SCAN single point, 2 runs (8 atoms): 7 s (75 k-points) and 12 s (200 k-points) on 4 vCPUs (AMD EPYC).", "Our DFT code, r²SCAN single point with band energies, 2 runs (8 atoms, 5×5×5 k-mesh): 12 s (bands at 24 k-points) and 17 s (bands at 70 k-points) on 4 vCPUs (AMD EPYC).", "Our DFT code, HSE06 single point with band energies (8 atoms, 75 k-points, bands at 5 k-points): 73 s on 16 vCPUs (Intel Xeon).", "Our DFT code, r²SCAN single point with band energies (8 atoms, 5×5×5 k-mesh, bands at 4 k-points): 13 s on 4 vCPUs (Intel Xeon).", "Our DFT code, r²SCAN DFPT Γ-point phonons, permittivity and Born charges with their ground state (8 atoms, 5×5×5 k-mesh, 9×9×9 k-mesh for the density and further k-points of its own for the field's response): 2.8 min on 16 vCPUs (Intel Xeon).", "pydefect, finite-size charge corrections, 39 runs: 1 to 4 s each on 4 vCPUs, summing to 98 s.", "Our DFT code, DD-RSH-CAM single point of a supercell, 8 runs (48 atoms, 1 k-point): from 51 s to 3.5 min (spin-polarised) on 4 vCPUs (Intel Xeon), summing to 17 min.", "Its runs, timed or not, include those on the perfect crystal, and the semilocal search for the defect's structures."]}}